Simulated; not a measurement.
{"formula": "CsGdHgSe3", "space_group": "Cmcm", "property": "effective masses", "method": {"name": "r²SCAN+rVV10 without spin–orbit coupling or phonons, as the bare bands' conductivity masses, averaged over each edge's carriers at 300 K", "program": "The DFT code and BoltzTraP2 26.3.1", "known_error": "We have no test on magnets, whose masses depend strongly on the functional."}, "notes": ["A carrier's mass is the harmonic mean over directions.", "The distance to the next band is the least at one k-point, among the states within 0.1 eV of the edge.", "Spin–orbit coupling on its heavy atoms can change the masses markedly.", "The moments are held in their order, which a real crystal may have lost at 300 K. Another order, even of nearly the same energy, can halve or double a heavy mass.", "The remaining notes are on the crystal's structure and ground state.", "The gap in r²SCAN+rVV10 is typically 20 to 30% too narrow, by our tests.", "r²SCAN+rVV10 can choose the wrong magnetic order, or give one to a crystal that really has none."], "values": {"electron_mass_mₑ": 0.31, "electron_masses_by_direction_mₑ": {"along a": 0.26, "along c": 0.26, "along b": 0.5}, "electron_density_of_states_mass_mₑ": 0.3, "effective_density_of_conduction_states_at_300_K_per_cm3": 4.1e+18, "distance_to_the_next_conduction_band_of_its_spin_eV": 0.48, "hole_mass_mₑ": 0.77, "hole_masses_by_direction_mₑ": {"along a": 0.33, "along c": 1.6, "along b": 4.1}, "hole_density_of_states_mass_mₑ": 1.1, "effective_density_of_valence_states_at_300_K_per_cm3": 3e+19, "distance_to_the_next_valence_band_of_its_spin_eV": 0.05}, "structure": {"cell": {"a": 4.27, "b": 15.812, "c": 11.096}, "sites": [["Cs", "4c", 0, 0.2564, 0.25], ["Gd", "4a", 0, 0, 0], ["Hg", "4c", 0, 0.5479, 0.25], ["Se", "4c", 0, 0.9395, 0.25], ["Se", "8f", 0, 0.3768, 0.5421]], "relaxed_in": "r²SCAN+rVV10", "starting_structure": "a measured one from the Crystallography Open Database"}, "ground_state": {"method": "r²SCAN+rVV10", "program": "dft", "energy_above_hull_meV_per_atom": 0, "magnetic_order": "antiferromagnetic"}, "notes_on_the_results": {"notes": ["The magnetic cell is twice as large as the crystal's primitive cell. That folds the bands, so the next band can be the same one, brought from another wavevector."]}, "run_times": {"this_property": ["r²SCAN+rVV10 single point with band energies, 6 runs (24 atoms, 72 k-points, spin-polarised): from 47 s (bands at 28 k-points) to 4.5 min (bands at 156 k-points) on 16 vCPUs (AMD EPYC), summing to 18 min.", "BoltzTraP2, band interpolation and Boltzmann transport (24 atoms, 10 bands, 670 irreducible k-points): 11 s on 4 vCPUs (AMD EPYC).", "Together these used 4.9 vCPU-hours."]}}